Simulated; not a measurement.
{"formula": "LaPd2Al3", "space_group": "Cmcm", "property": "Bader charges", "method": {"name": "r²SCAN, with Bader's analysis of the density", "program": "our DFT code", "known_error": "In our tests on over 100 crystals, our DFT code's and VASP's mean charges of an element differed by 0.01 e in the median, and by about 0.3 e at most, in perchlorates, where our DFT code's match a calculation with all the electrons."}, "notes": ["Sites are numbered by element in the order of the structure's list, and are given only where an element's atoms differ by 0.05 e or more.", "A Bader charge is not an oxidation state: in a salt it's usually smaller, and in an alloy it also counts how the atoms share the space.", "Our own script averages the atoms' charges, and gives any maximum of the density on a bond between two like atoms of a non-metal or metalloid to those atoms.", "Electrons between the atoms, as in an electride, count as an atom's unless the density has a maximum there."], "caution": "The crystal's structure or ground state is in some doubt; see the notes after the results.", "structure": {"cell": {"a": 10.297, "b": 8.126, "c": 5.448}, "sites": [["La", "4c", 0, 0.1568, 0.25], ["Pd", "8e", 0.2951, 0, 0], ["Al", "4c", 0, 0.5603, 0.25], ["Al", "8g", 0.1903, 0.7786, 0.25]], "relaxed_in": "r²SCAN", "starting_structure": "a calculated one from the Alexandria database"}, "values": {"mean_charges_e": {"La": 1.37, "Pd": -2.34, "Al": 1.1}, "charges_of_unlike_sites_e": {"Al1": 1.19, "Al2": 1.06}, "mean_basin_volumes_Å3": {"La": 24.1, "Pd": 26.9, "Al": 12.0}}, "ground_state": {"method": "r²SCAN", "program": "our DFT code", "energy_above_hull_meV_per_atom": 36, "magnetic_order": "none"}, "notes_on_the_results": {"notes": ["The remaining notes are on the crystal's structure and ground state.", "The crystal lies 36 meV per atom above another structure of this formula, a measured one (COD 1522022) in space group P6/mmm."]}, "run_times": {"this_property": ["Our DFT code, r²SCAN single point with Bader charges (12 atoms, 420 k-points): 9 s on 16 vCPUs (AMD EPYC)."]}}